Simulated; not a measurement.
{"formula": "La2EuS4", "space_group": "I-42d", "property": "lattice thermal conductivity", "of": {"temperature_K": 600}, "method": {"name": "the phonons' Boltzmann equation with three-phonon, four-phonon and isotope scattering but none by spins, and wave-like tunnelling between branches, on forces from r²SCAN", "program": "The DFT code, phono3py 4.13 and FourPhonon 1.3, with our own scripts for the force constants", "known_error": "In our test of r²SCAN near 300 K on 7 crystals with such strongly damped phonons, it was typically a factor of 1.4 from the measured value, and mostly too low. None of those was a metal or a magnet, or held hydrogen."}, "notes": ["La and Eu are ordered here on sites with like surroundings, over which a real sample may mix them at random. The conductivity is the ordered model's. Scattering by disorder is left out, so the disordered alloy's may be several times lower, above all where it mixes unlike masses.", "The conductivity is a mean over directions, for the perfect lattice as it is at 0 K, whether or not that survives to this temperature.", "The force constants were fitted to the forces in 100 randomly displaced supercells, with Born charges found by perturbation theory with PBEsol+U, on the crystal as relaxed in that, with a U of 8.8 eV on Eu.", "The forces are those of the ferromagnetic state that was calculated, at 0 K. Heat that the spins carry is left out, and so is their scattering of phonons. That scattering would lower the lattice's part, above all where the spins are disordered. In our test at 300 K, MnF₂, MnO and MnTe, and NiO and Fe₂O₃ with a U, came out at 0.7 to 1.4 times their measured conductivities, but Cr₂O₃ at 3.4 times.", "The strongest bonds set the cubic forces' share, which says little of a loosely held atom.", "The carriers' medians are weighted by the heat that each mode carries, and that of the free path needn't be the product of the other two. These medians follow whichever modes still carry the heat, so more scattering can raise them.", "Branches are counted from the lowest at each wavevector.", "The phonons' mesh has 686 wavevectors, and a listed mode's share of the heat is that of all its equivalent wavevectors together. The modes nearest Γ also stand for the longer waves that the mesh misses, so their shares, and those of the lowest frequencies, depend on the mesh.", "Tunnelling between branches is in the conductivity, and is left out of the shares of the heat and of the medians.", "The heat capacity and the diffusivity too are the vibrations' alone.", "Wavevectors q are in the reciprocal axes of the conventional cell.", "The remaining notes are on the crystal's structure and ground state.", "r²SCAN can make the volume of a compound of divalent Eu 5% too small.", "r²SCAN puts europium's filled 4f states too high, so the real gap may be much wider than r²SCAN's.", "r²SCAN can choose the wrong magnetic order, or give one to a crystal that really has none."], "caution": "Some of these results are doubtful; see the notes after them.", "values": {"conductivity_W_per_m_K": 1.1, "conductivity_by_axis_W_per_m_K": {"a": 1.1, "b": 1.1, "c": 1.1}, "isotopically_pure_conductivity_W_per_m_K": 1.1, "conductivity_in_100_nm_grains_W_per_m_K": 0.92, "conductivity_by_axis_within_one_100_nm_grain_W_per_m_K": {"a": 0.9, "b": 0.9, "c": 0.95}, "frequency_below_which_heat_is_carried_in_100_nm_grains_cm-1": {"50%": 42, "90%": 105}, "percent_of_heat_by_the_lowest_three_branches_in_100_nm_grains": 79, "lattice_thermal_diffusivity_mm2_per_s": 0.65, "isochoric_heat_capacity_MJ_per_m3_K": 1.7, "heat_carriers": {"median_free_path_nm": 16, "median_speed_km_per_s": 2.3, "median_lifetime_ps": 6.9, "percent_of_heat_capacity_that_carries_half_the_heat": 0.56}, "frequency_below_which_heat_is_carried_cm-1": {"50%": 36, "90%": 96}, "percent_of_heat_by_frequency_cm-1": {"0 to 20": 15, "20 to 40": 37, "40 to 60": 29, "60 to 80": 5, "80 to 100": 5, "100 to 120": 5, "over 120": 5}, "percent_of_heat_by_branch": {"1": 31, "2": 26, "3": 26, "4": 1, "5": 1, "6": 1, "7 to 42": 15}, "modes_that_carry_the_most_heat": [{"branch": 3, "at": "q = (1/7, 0, 1/7)", "equivalent_wavevectors": 8, "frequency_cm-1": 35, "speed_km_per_s": 4.4, "lifetime_ps": 9.9, "percent_of_heat": 5.1}, {"branch": 3, "at": "q = (1/7, 0, 0)", "equivalent_wavevectors": 4, "frequency_cm-1": 26, "speed_km_per_s": 4.7, "lifetime_ps": 14, "percent_of_heat": 4.6}, {"branch": 2, "at": "q = (1/7, 0, 0)", "equivalent_wavevectors": 4, "frequency_cm-1": 13, "speed_km_per_s": 2.4, "lifetime_ps": 40, "percent_of_heat": 3.5}, {"branch": 1, "at": "q = (1/7, 0, 1/7)", "equivalent_wavevectors": 8, "frequency_cm-1": 18, "speed_km_per_s": 2.4, "lifetime_ps": 22, "percent_of_heat": 3.2}, {"branch": 3, "at": "q = (1/7, 1/7, 1/7)", "equivalent_wavevectors": 8, "frequency_cm-1": 42, "speed_km_per_s": 4.2, "lifetime_ps": 7.8, "percent_of_heat": 3.2}, {"branch": 1, "at": "q = (1/7, 0, 0)", "equivalent_wavevectors": 4, "frequency_cm-1": 12, "speed_km_per_s": 2.3, "lifetime_ps": 37, "percent_of_heat": 3.0}, {"branch": 3, "at": "q = (0, 0, 1/7)", "equivalent_wavevectors": 2, "frequency_cm-1": 27, "speed_km_per_s": 4.7, "lifetime_ps": 15, "percent_of_heat": 2.6}, {"branch": 3, "at": "q = (1/7, 1/7, 0)", "equivalent_wavevectors": 4, "frequency_cm-1": 34, "speed_km_per_s": 4.3, "lifetime_ps": 10, "percent_of_heat": 2.4}], "heat_capacity_weighted_anharmonic_linewidth_percent_of_frequency": 5.0, "cubic_forces_at_classical_thermal_displacements_percent_of_harmonic": 22, "four_phonon_percent_of_heat_carrying_phonons_scattering": 9, "tunnelling_percent_of_conductivity": 21}, "structure": {"cell": {"a": 8.772, "c": 8.726}, "sites": [["La", "8d", 0.3705, 0.25, 0.125], ["Eu", "4a", 0, 0, 0], ["S", "16e", 0.0737, 0.1763, 0.304]], "relaxed_in": "r²SCAN", "starting_structure": "a calculated one from the Alexandria database"}, "ground_state": {"method": "r²SCAN", "program": "dft", "energy_above_hull_meV_per_atom": 0, "magnetic_order": "ferromagnetic", "kind_of_order_is_decided_in_this_method": false}, "notes_on_the_results": {"notes": ["The conductivity would be 8% higher without four-phonon scattering, and unchanged in the relaxation-time approximation.", "Our own correction for the longest sound waves, which phono3py's mesh samples poorly, gives 12% of the conductivity.", "The grains' walls are taken to scatter every phonon. The conductivity in grains includes 0.24 W/(m K) of tunnelling, which was calculated again with the walls' scattering added to the modes' widths. The values by axis within one grain include tunnelling.", "Tunnelling isn't calculated again for the mean values without four-phonon scattering and with one isotope of each element, but is held at 0.24 W/(m K).", "By the fitted force constants, the lowest optical mode at Γ is 73 cm⁻¹, moving the atoms mostly along c, with 86% of its kinetic energy on Eu and 14% on La; and the lowest mode of the waves that double the cell, at q = (1/2, 1/2, 0), is 56 cm⁻¹, with 54% of its kinetic energy on Eu, 33% on La and 12% on S. A mode can be low because its atoms are heavy, so these shares needn't show which atom is held most loosely.", "At 600 K its phonons are strongly damped. Heat then also shifts their frequencies, which is left out, and can change the value by a third or more.", "A separate calculation of its harmonic spectrum, by frozen waves, found no imaginary mode at its own wavevectors.", "The remaining notes are on the crystal's structure and ground state.", "Learned potentials relaxed some other structures of this formula and put them higher, and DFT didn't calculate them, so one may still be lower.", "The magnetic order is undecided, since the lowest states are too close to rank with confidence.", "The gap depends on the order: in r²SCAN and on the same k-points, another state, with opposed spins and no net moment, has a gap that is 0.10 eV wider."]}, "run_times": {"this_property": ["Drawing of randomly displaced supercells: 2 s on 4 vCPUs (Intel Xeon).", "r²SCAN single point, 104 runs (spin-polarised): from 26 s (42 atoms, 18 k-points) to 5.9 min (70 atoms, 36 k-points) on 16 vCPUs, summing to 3.3 h.", "PBEsol+U single point, 2 runs (14 atoms, spin-polarised): 17 s (3×3×3 k-mesh) and 29 s (5×5×5 k-mesh) on 4 vCPUs (AMD EPYC).", "PBEsol+U relaxation (14 atoms, 3×3×3 k-mesh, spin-polarised, 5 steps): 25 s on 4 vCPUs (AMD EPYC).", "PBEsol+U single point with band energies (14 atoms, 5×5×5 k-mesh, bands at 38 k-points, spin-polarised): 12 s on 16 vCPUs (AMD EPYC).", "PBEsol+U single point with band energies (14 atoms, 5×5×5 k-mesh, bands at 12 k-points, spin-polarised): 32 s on 4 vCPUs (AMD EPYC).", "PBEsol+U DFPT permittivity and Born charges with their ground state (14 atoms, 4×4×4 k-mesh, further k-points of its own for the field's response, spin-polarised): 40 s on 16 vCPUs (AMD EPYC).", "phono3py and FourPhonon, phonon Boltzmann transport with three-phonon scattering and randomly sampled four-phonon processes, after a fit of force constants to given forces (14 atoms, 686 three-phonon q-points): 4.8 min on 16 vCPUs (Intel Xeon).", "Together these used 55 vCPU-hours."]}}